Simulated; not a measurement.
{"material": "amorphous Ni₄₈Mo₂₂Si₂₁P₉", "family": "amorphous metals", "design": {"base": "Ni", "second": "Si", "second_percent": 21, "third": "Mo", "third_percent": 22, "fourth": "P", "fourth_percent": 9}, "nominal_atomic_percent": {"Mo": 22.0, "Ni": 48.0, "P": 9.0, "Si": 21.0}, "method": "One cell of this glass, which learned potentials quenched from the melt and DFT then relaxed. One cell's values scatter about the glass's. So fast a quench leaves more disorder than a real glass has, and the composition may really crystallise or unmix. VASP then calculated the cells in r²SCAN at one k-point, without spin. A cell counts as relaxed if no force is over 0.15 eV/Å. For the moduli, our DFT code relaxed the atoms of this cell further, to a tolerance of 0.01 eV/Å, in r²SCAN at one k-point, at VASP's volume and with spin treated as in VASP. No atom moved by more than 0.07 Å. Our DFT code then relaxed the atoms again under each of six strains, at ±1%. A cell gives no moduli if an atom then moves by over 0.15 Å. One k-point is coarse for a metal, so a finer mesh could move the moduli either way. The moduli are Voigt's averages, an upper bound. Neighbours are counted within the mean of their solid-angle shells (but within 0.4 Å of the sum of their covalent radii for a pair of B or P with B, Si, P or Ge), and their means are over the atoms. The mean bond length averages each kind of bond's median. The formation energy is from the elements' crystals and molecules, whose runs had their own cutoff and k-meshes, with no correction.", "check_against_measurements": {"summary": "Against measurements on amorphous metals, this method's mean error, and its root-mean-square error in a change, were: density 3% high and 9% (31 cases); Young's modulus 9% low and 17% (58 cases, and 2 with no value). Over amorphous materials of all sorts, they were 1% high and 2% for 50 bond lengths, and 1% high and 13% for 53 coordination numbers. No formation energy or thermal conductivity was compared. Magnetisations were compared almost only for alloys rich in Fe, Co and Ni. The spins start parallel, so a dilute alloy can keep a moment here and really be no ferromagnet, as Co₄₅Y₅₅ did, with 0.12 T. Moduli for which DFT relaxed the atoms under strain, as here, weren't compared with measurements. In those that were, a learned potential proposed how the atoms shift, which relaxes them less fully, and so gives stiffer values. So this record's method is probably further below measured moduli, on average, than that comparison shows.", "properties": {"density": {"bar": "missed, with an error in a change of 9%, against a bar of 5.5% and 80% for predicting no change", "least_change_taken_as_resolved": "10%"}, "Young's modulus": {"bar": "unchecked", "least_change_taken_as_resolved": "22%"}}}, "atoms_in_the_cell": {"Mo": 22, "Ni": 47, "P": 8, "Si": 21}, "density_g_per_cm3": 7.966, "youngs_modulus_gpa": 154.522, "mean_coordination": 12.02, "mean_bond_length_angstrom": 2.582, "formation_energy_ev_per_atom": -0.298, "bulk_modulus_gpa": 210.505, "shear_modulus_gpa": 56.081, "failures": [], "structure_from_the_learned_potential": {"cubic_cell_side_angstrom": 10.596, "positions_angstrom": {"Mo": [[9.753, 8.91, 5.07], [9.201, 0.37, 7.136], [4.816, 2.711, 4.292], [1.893, 1.207, 0.664], [9.926, 6.831, 7.067], [0.253, 8.345, 2.586], [7.201, 2.373, 6.056], [2.323, 2.949, 5.368], [5.639, 3.909, 10.165], [8.024, 7.141, 9.206], [10.124, 4.743, 8.539], [7.44, 4.604, 7.788], [2.84, 3.401, 9.802], [1.973, 4.871, 7.494], [3.755, 5.139, 5.215], [4.604, 1.242, 6.509], [2.424, 9.672, 2.159], [6.537, 1.865, 8.802], [4.932, 3.89, 7.375], [8.731, 9.117, 0.53], [9.707, 0.683, 9.86], [1.69, 6.934, 5.663]], "Ni": [[2.744, 0.694, 8.832], [1.231, 9.211, 10.228], [3.158, 9.284, 6.1], [7.485, 5.942, 3.311], [5.634, 6.094, 8.941], [0.67, 0.668, 3.364], [9.923, 6.472, 4.263], [8.736, 4.588, 5.457], [7.207, 1.447, 3.264], [7.469, 9.828, 8.968], [4.523, 0.621, 2.232], [0.781, 2.234, 8.084], [6.511, 8.017, 4.433], [0.838, 8.977, 6.895], [9.535, 4.452, 2.926], [10.166, 2.695, 5.944], [3.984, 7.868, 9.74], [7.695, 3.558, 1.58], [0.909, 0.592, 5.863], [5.973, 6.678, 6.583], [6.24, 0.086, 0.283], [9.977, 2.148, 1.681], [3.844, 5.727, 0.832], [3.847, 3.072, 1.461], [7.871, 8.539, 6.885], [6.593, 9.56, 2.443], [8.926, 6.667, 1.321], [1.435, 3.755, 1.67], [8.467, 2.97, 9.994], [9.776, 8.893, 8.663], [1.508, 5.567, 10.378], [6.353, 6.317, 0.862], [4.508, 8.231, 1.446], [2.895, 7.007, 3.18], [5.573, 4.558, 2.545], [1.353, 5.07, 3.856], [4.499, 1.576, 10.268], [7.557, 10.263, 5.049], [5.475, 9.29, 6.188], [4.94, 10.168, 8.65], [3.674, 6.985, 7.429], [3.11, 0.486, 4.463], [1.484, 7.264, 8.549], [4.334, 9.059, 3.692], [8.981, 10.339, 2.874], [9.885, 4.648, 0.514], [6.285, 4.738, 5.279]], "P": [[0.276, 4.841, 5.763], [3.582, 5.581, 9.193], [8.942, 2.637, 7.895], [6.759, 0.131, 7.094], [0.771, 10.587, 8.292], [0.061, 10.43, 1.356], [2.937, 2.493, 7.606], [7.833, 5.066, 10.418]], "Si": [[2.596, 1.952, 2.927], [4.276, 7.51, 5.247], [7.943, 6.682, 5.515], [5.508, 0.239, 4.271], [8.308, 8.101, 3.023], [5.887, 8.184, 8.205], [0.496, 5.926, 1.961], [10.402, 7.133, 10.106], [0.322, 2.912, 3.709], [3.295, 4.658, 2.849], [1.601, 9.343, 4.547], [2.834, 9.082, 8.25], [3.819, 10.066, 0.088], [6.306, 8.441, 0.089], [8.045, 1.061, 1.133], [5.3, 6.767, 2.955], [9.326, 1.032, 4.683], [5.895, 2.225, 1.466], [7.479, 3.616, 3.786], [0.36, 2.944, 10.282], [2.281, 7.469, 0.887]]}}, "structure_relaxed_by_dft": {"cubic_cell_side_angstrom": 10.596, "positions_angstrom": {"Mo": [[9.862, 8.956, 5.075], [9.208, 0.371, 7.115], [4.888, 2.73, 4.256], [1.827, 1.166, 0.453], [9.837, 6.884, 7.024], [0.267, 8.358, 2.564], [7.293, 2.363, 5.991], [2.447, 3.013, 5.282], [5.661, 3.906, 10.121], [8.009, 7.131, 9.255], [10.09, 4.79, 8.522], [7.398, 4.539, 7.83], [2.88, 3.363, 9.717], [1.951, 4.894, 7.488], [3.798, 5.221, 5.146], [4.631, 1.29, 6.529], [2.424, 9.733, 2.106], [6.501, 1.861, 8.772], [4.89, 3.909, 7.277], [8.741, 9.092, 0.563], [9.678, 0.683, 9.9], [1.616, 6.932, 5.701]], "Ni": [[2.771, 0.651, 8.677], [1.04, 9.037, 10.362], [3.124, 9.506, 6.434], [7.432, 5.95, 3.26], [5.654, 6.063, 8.79], [0.664, 0.583, 3.505], [9.897, 6.496, 4.212], [8.777, 4.618, 5.526], [7.223, 1.482, 3.257], [7.516, 9.802, 8.946], [4.588, 0.616, 2.233], [0.734, 2.257, 8.172], [6.41, 7.983, 4.35], [0.819, 8.996, 6.948], [9.583, 4.407, 2.989], [10.262, 2.668, 5.9], [4.228, 7.816, 9.774], [7.723, 3.535, 1.59], [1.045, 0.599, 6.005], [5.885, 6.732, 6.472], [6.321, 0.127, 0.209], [10.01, 2.133, 1.673], [3.847, 5.735, 0.843], [3.815, 3.021, 1.424], [7.836, 8.514, 6.851], [6.617, 9.569, 2.389], [8.889, 6.695, 1.393], [1.421, 3.704, 1.702], [8.498, 2.961, 9.984], [9.76, 8.855, 8.693], [1.493, 5.519, 10.38], [6.29, 6.322, 0.794], [4.493, 8.252, 1.493], [2.864, 7.065, 3.231], [5.577, 4.501, 2.495], [1.371, 5.085, 3.863], [4.507, 1.529, 10.226], [7.559, 10.197, 5.012], [5.447, 9.355, 6.095], [4.944, 10.142, 8.6], [3.587, 7.036, 7.501], [3.163, 0.495, 4.505], [1.308, 7.173, 8.502], [4.315, 9.099, 3.703], [8.981, 10.345, 2.869], [9.835, 4.682, 0.567], [6.289, 4.756, 5.259]], "P": [[0.296, 4.837, 5.764], [3.611, 5.569, 9.218], [8.966, 2.652, 7.858], [6.782, 0.101, 7.077], [0.737, 0.005, 8.365], [0.049, 10.474, 1.406], [2.868, 2.493, 7.525], [7.809, 5.06, 10.414]], "Si": [[2.613, 1.83, 2.846], [4.086, 7.665, 5.331], [7.906, 6.706, 5.427], [5.547, 0.26, 4.253], [8.321, 8.132, 3.125], [5.922, 8.188, 8.144], [0.486, 5.931, 1.993], [10.357, 7.055, 10.17], [0.408, 2.852, 3.684], [3.28, 4.661, 2.797], [1.79, 9.27, 4.565], [2.711, 8.958, 8.562], [3.896, 10.036, 0.085], [6.331, 8.475, 0.149], [8.057, 1.101, 1.165], [5.227, 6.696, 2.92], [9.307, 1.022, 4.681], [5.896, 2.221, 1.406], [7.547, 3.654, 3.804], [0.378, 3.054, 10.297], [2.307, 7.462, 0.912]]}}, "run_times": ["tight r²SCAN relaxation in our DFT code, 6 runs (98 to 102 atoms): 27 to 55 s each on 16 vCPUs (AMD EPYC, Intel Xeon).", "r²SCAN relaxations in our DFT code at a strain of each sign, 28 runs (98 to 102 atoms): 40 to 113 s each on 16 vCPUs (AMD EPYC, Intel Xeon)."]}